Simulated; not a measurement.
{"formula": "SrNi2Fe2O7", "space_group": "I4/mmm", "property": "plasma frequency and Fermi velocity", "method": {"name": "r²SCAN+U (U = 2.4 eV on Ni and 2.5 eV on Fe)", "program": "The DFT code and BoltzTraP2 26.3.1", "known_error": "In our tests on 28 metals, its plasma frequencies missed the measured ones by 13% in the median and were mostly too high, most of all in the magnets Fe and FeSn, at 1.7 and 2.6 times the measured."}, "notes": ["BoltzTraP2 interpolated the bands from 614 irreducible k-points. The sums over the Fermi surface are at 300 K, without spin–orbit coupling, averaged over magnetic domains. The plasma frequency is Drude's, unscreened. All electrons are taken to have one mean free path λ, which isn't calculated. Correlations that make electrons heavier are left out.", "These figures depend on the U, and this method can leave a real Mott insulator metallic.", "These are the figures of the magnetic order that is given, and can change much with that order.", "The remaining notes are on the crystal's structure and ground state.", "r²SCAN+U can choose the wrong magnetic order, or give one to a crystal that really has none."], "caution": "The crystal's structure or ground state is in some doubt; see the notes after the results.", "values": {"plasma_frequency_eV": 2.34, "rms_fermi_velocity_1e5_m_per_s": 3.49, "resistivity_times_mean_free_path_1e-16_ohm_m2": 31.6, "lowest_plasma_frequency_eV": 0.61, "highest_plasma_frequency_eV": 2.83, "resistivity_times_mean_free_path_along_best_axis_1e-16_ohm_m2": 21.5, "resistivity_times_mean_free_path_along_worst_axis_1e-16_ohm_m2": 468}, "structure": {"cell": {"a": 4.025, "c": 15.767}, "sites": [["Sr", "2a", 0, 0, 0], ["Ni", "4d", 0, 0.5, 0.25], ["Fe", "4e", 0, 0, 0.3832], ["O", "2b", 0, 0, 0.5], ["O", "4e", 0, 0, 0.2601], ["O", "8g", 0, 0.5, 0.1229]], "relaxed_in": "r²SCAN+U (U = 2.4 eV on Ni and 2.5 eV on Fe)", "starting_structure": "a calculated one from the Alexandria database"}, "ground_state": {"method": "r²SCAN+U", "program": "dft", "energy_above_hull_meV_per_atom": 90, "magnetic_order": "antiferromagnetic"}, "notes_on_the_results": {"notes": ["The plasma frequency is 2.83 eV in the ab plane and 0.61 along c, with a root mean square of 2.34. On their own k-mesh, these sums have 0.18 states per eV and atom at the Fermi level.", "The resistivity times λ is 21.5 × 10⁻¹⁶ Ω m² in the ab plane and 468 along c, with a harmonic mean of 31.6.", "The remaining notes are on the crystal's structure and ground state.", "In its magnetic order, a distortion strains the crystal by up to 2.6% and shifts atoms by up to 0.06 Å, which is averaged out in the structure that is given.", "The crystal comes out as a metal with its U, which suits insulators: a U favours moments, and an order of charges or orbitals that would open a gap can be missed."]}, "run_times": {"this_property": ["r²SCAN+U single point with band energies, 6 runs (24 atoms, 400 k-points, spin-polarised): from 61 s (bands at 82 k-points) to 1.7 min (bands at 320 k-points) on 16 vCPUs (AMD EPYC), summing to 8.2 min.", "BoltzTraP2, band interpolation and Boltzmann transport, 3 runs (24 atoms, 14 bands): from 3 s (82 irreducible k-points) to 5 s (614 irreducible k-points) on 4 vCPUs (Intel Xeon), summing to 12 s.", "Together these used 2.2 vCPU-hours."]}}